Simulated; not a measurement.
{"formula": "Ca4CeN4", "space_group": "C2/m", "property": "phonon spectrum", "method": {"name": "harmonic phonons by finite displacements in r²SCAN", "program": "The DFT code for the forces and phonopy 4.13 for the interpolation, with our own scripts for the force constants and sums", "known_error": "In our tests of r²SCAN on insulators without moments, the highest optical frequency at Γ, without any longitudinal shift, was typically 1.3% from the measured one (91 crystals) and the entropy at 298 K 1.2% (62), with nine in ten within about 6 and 4%, but one soft polar mode was 30% too low."}, "notes": ["The force constants are from frozen waves at 6 distinct wavevectors, on a superlattice that is at least 7 Å across.", "The LO–TO splitting is from Born charges and ε∞ found by perturbation theory with r²SCAN.", "The optical frequencies at Γ are without the shift of the longitudinal modes.", "On a superlattice under 10 Å across the displacements may be off by 5% or more, since it has few of the long waves on which they rest.", "The sums over the modes are given whether or not the crystal survives to each temperature, and leave out anharmonicity and thermal expansion.", "An instability between the calculated wavevectors could be missed, as could a weak one to a uniform strain.", "The Debye temperature is that of a Debye spectrum with the same mean frequency, and can lie far from the usual one, which rests on the sound waves.", "The dispersion's lines are in the reciprocal axes of the conventional cell, and run from Γ up to the wave that doubles the primitive cell. A point with * is interpolated, which is least sure for the lowest branches, and can make a real mode imaginary. At ζ = 0 the longitudinal modes have their shift for that direction. On a superlattice under 10 Å across, a low mode with * can be off by half or more, as one was in our test of HfVGe.", "Wavevectors q are in the reciprocal axes of the conventional cell."], "values": {"has_imaginary_modes": false, "highest_frequency_cm-1": 522, "optical_frequencies_at_gamma_cm-1": [133, 135, 152, 155, 156, 160, 182, 198, 220, 228, 235, 245, 260, 261, 302, 310, 313, 344, 349, 350, 404, 434, 471, 498], "highest_longitudinal_frequency_at_gamma_cm-1": 517, "frequencies_at_zone_boundary_cm-1": {"q = (0, 0, 1/2)": [53, 59, 100, 112, 118, 134, 156, 168, 176, 181, 199, 202, 220, 235, 242, 267, 275, 317, 330, 346, 347, 348, 357, 426, 489, 494, 501], "q = (1, 0, 1/2)": [63, 67, 114, 120, 133, 134, 147, 165, 166, 174, 181, 206, 210, 224, 243, 259, 260, 299, 326, 338, 343, 350, 388, 424, 482, 496, 504], "q = (1, 0, 0)": [82, 94, 106, 111, 127, 140, 149, 157, 164, 185, 199, 207, 211, 219, 238, 264, 275, 288, 297, 342, 346, 348, 354, 469, 483, 495, 506], "q = (1/2, 1/2, 0)": [101, 108, 164, 166, 176, 177, 185, 189, 190, 222, 227, 237, 249, 249, 267, 281, 284, 306, 310, 317, 350, 366, 368, 392, 468, 475, 498], "q = (1/2, 1/2, 1/2)": [103, 108, 161, 164, 173, 178, 194, 205, 207, 210, 223, 241, 242, 249, 261, 280, 285, 303, 313, 324, 355, 361, 369, 388, 466, 466, 505]}, "dispersion_cm-1": {"(ζ, 0, 0)": {"ζ = 0": [0, 0, 0, 133, 152, 155, 155, 160, 162, 182, 198, 220, 228, 244, 245, 260, 263, 310, 313, 344, 349, 350, 404, 413, 471, 487, 498], "ζ = 1/2*": [55, 58, 88, 122, 131, 145, 148, 162, 166, 184, 200, 215, 217, 227, 244, 261, 269, 288, 320, 344, 345, 349, 375, 434, 481, 495, 505], "ζ = 1": [82, 94, 106, 111, 127, 140, 149, 157, 164, 185, 199, 207, 211, 219, 238, 264, 275, 288, 297, 342, 346, 348, 354, 469, 483, 495, 506]}, "(0, ζ, 0)": {"ζ = 0": [0, 0, 0, 135, 137, 152, 156, 157, 160, 182, 220, 228, 235, 245, 260, 261, 296, 302, 310, 313, 349, 350, 404, 434, 471, 498, 517], "ζ = 1/2*": [104, 108, 169, 170, 174, 177, 183, 190, 203, 213, 225, 229, 241, 254, 268, 269, 290, 297, 319, 326, 353, 364, 365, 386, 466, 481, 497], "ζ = 1": [82, 94, 106, 111, 127, 140, 149, 157, 164, 185, 199, 207, 211, 219, 238, 264, 275, 288, 297, 342, 346, 348, 354, 469, 483, 495, 506]}, "(0, 0, ζ)": {"ζ = 0": [0, 0, 0, 133, 147, 152, 155, 160, 160, 182, 198, 220, 228, 236, 245, 260, 277, 307, 313, 344, 349, 350, 387, 430, 471, 495, 498], "ζ = 1/4*": [34, 38, 66, 129, 129, 138, 150, 165, 181, 182, 200, 208, 220, 239, 247, 256, 278, 314, 319, 345, 349, 349, 371, 428, 481, 493, 500], "ζ = 1/2": [53, 59, 100, 112, 118, 134, 156, 168, 176, 181, 199, 202, 220, 235, 242, 267, 275, 317, 330, 346, 347, 348, 357, 426, 489, 494, 501]}}, "density_of_states": {"bin_width_cm-1": 40, "percent_of_modes": [0, 2, 7, 9, 15, 12, 15, 9, 11, 5, 4, 5, 6, 0]}, "mean_frequency_cm-1": 264, "mean_frequency_by_element_cm-1": {"Ca": 217, "Ce": 143, "N": 340}, "debye_temperature_of_the_mean_frequency_K": 506, "widest_gap_cm-1": 0, "zero_point_energy_meV_per_atom": 49.0, "vibrational_free_energy_meV_per_atom": {"50 K": 49, "100 K": 47, "200 K": 36, "298 K": 16, "600 K": -85, "1000 K": -277}, "vibrational_entropy_J_per_K_mol_atoms": {"50 K": 1.2, "100 K": 5.5, "200 K": 15.5, "298 K": 23.5, "600 K": 39.6, "1000 K": 52.0}, "isochoric_heat_capacity_J_per_K_mol_atoms": {"50 K": 3.1, "100 K": 10.1, "200 K": 18.4, "298 K": 21.5, "600 K": 24.0, "1000 K": 24.6}, "isochoric_specific_heat_at_298_K_J_per_g_K": 0.543, "mean_on_site_force_constant_N_per_m": {"Ca": 125, "Ce": 215, "N": 105}, "rms_displacement_along_one_axis_at_298_K_Å": {"Ca": 0.082, "Ce": 0.07, "N": 0.093}, "rms_displacement_along_one_axis_at_0_K_Å": {"Ca": 0.047, "Ce": 0.032, "N": 0.064}, "rms_displacement_by_axis_at_298_K_Å": {"Ca": {"a": 0.084, "b": 0.083, "c": 0.081}, "Ce": {"a": 0.073, "b": 0.062, "c": 0.074}, "N": {"a": 0.095, "b": 0.091, "c": 0.092}}}, "structure": {"cell": {"a": 11.791, "b": 3.59, "c": 8.854, "beta": 121.24}, "sites": [["Ca", "4i", 0.2046, 0, 0.8184], ["Ca", "4i", 0.3752, 0, 0.6203], ["Ce", "2a", 0, 0, 0], ["N", "4i", 0.2117, 0, 0.2953], ["N", "4i", 0.417, 0, 0.1]], "relaxed_in": "r²SCAN", "starting_structure": "a calculated one from the Alexandria database"}, "ground_state": {"method": "r²SCAN", "program": "dft", "energy_above_hull_meV_per_atom": 40, "magnetic_order": "none"}, "notes_on_the_results": {"notes": ["The zone's boundary is listed only where a wave doubles the cell. The softest mode there has 54% of its kinetic energy on Ce, 32% on Ca and 13% on N, and moves the atoms mostly along a. Ce moves furthest.", "The spectrum has no gap wider than 6 cm⁻¹.", "The remaining notes are on the crystal's structure and ground state.", "At its size, the gap in r²SCAN is typically 20 to 40% too narrow, by our tests, and can be under half the real one."]}, "run_times": {"this_property": ["r²SCAN single point (9 atoms, 384 k-points): 46 s on 4 vCPUs (Intel Xeon).", "r²SCAN single point, 85 runs: from 18 s (9 atoms, 384 k-points) to 66 s (18 atoms, 192 k-points) on 16 vCPUs (Intel Xeon), summing to 54 min.", "r²SCAN DFPT permittivity and Born charges with their ground state (9 atoms, 144 k-points, 192-point k-mesh for the field's response in a reduced basis, 1,680-point k-mesh for the sum of the electric susceptibility): 2.6 min on 16 vCPUs (Intel Xeon).", "phonopy, phonon spectrum and thermal properties from given force constants (9 atoms): 4 s on 4 vCPUs (AMD EPYC).", "phonopy, phonon density of states from given force constants (9 atoms): 3 s on 4 vCPUs (AMD EPYC).", "phonopy, phonon dispersion from given force constants (9 atoms): 2 s on 4 vCPUs (AMD EPYC).", "Together these used 15 vCPU-hours."]}}